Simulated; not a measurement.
{"formula": "YZnSn", "space_group": "P6_3/mmc", "property": "Seebeck coefficient against doping and temperature", "of": {"carriers": "holes"}, "method": {"name": "Boltzmann equation at a constant relaxation time, on HSE06's bands with spin–orbit coupling, as our own script fitted them to its levels and r²SCAN's", "program": "The DFT code and BoltzTraP2 26.3.1", "known_error": "In our tests on five undoped semimetals at 300 K, it had the wrong sign in two, and missed the measured coefficients by 8 to 79 μV/K, while it gave another, Fe₂VAl, a false gap of about 1 eV. In later tests with the DFT code on ScAs and WSi₂, whose bands overlap by over 1 eV, it had the right signs, and missed their small coefficients by up to 7 μV/K. Our only test on a doped crystal whose bands overlap by over 0.1 eV in r²SCAN was Cu₃SbSe₄, which is really a semiconductor, and there it missed measured coefficients by up to 370 μV/K. Our checks add no k-points between the lines that a note describes, so a value can occasionally be off by several times what they show, above all where many bands cross near an edge, as in a supercell."}, "notes": ["Each mass is that of one parabolic band with as many holes and the same conductivity or Seebeck coefficient. Those are of the holes alone, and count the undoped crystal's own among them.", "The values without an axis are for grains of all orientations side by side.", "While one sign of carrier conducts, the coefficient depends on how the relaxation time changes with energy, and not on its length. The second set of values has scattering in proportion to the density of states, which in doped crystals missed measurements by more, nearly always falling short, and sometimes had the wrong sign. Among undoped semimetals it had the measured sign in CoSi, NbP, NbAs, TaAs and ScAs, but on r²SCAN's bands not in Fe₂VAl.", "Doping only moves the Fermi level in the static crystal's bands, which is crude at 10²¹ per cm³. Phonon drag and polarons are left out, and whether the crystal can be so doped or so heated isn't calculated."], "caution": "Some of these results are doubtful; see the notes after them.", "values": {"net_doping_per_cm3": [1e+18, 1e+19, 1e+20, 1e+21], "seebeck_coefficient_microvolt_per_K": {"300 K": [-11, -11, -11, -3], "600 K": [-19, -19, -18, -6], "900 K": [-25, -25, -24, -9]}, "seebeck_coefficient_with_scattering_by_density_of_states_microvolt_per_K": {"300 K": [-9, -9, -9, 4], "600 K": [-11, -11, -10, 7], "900 K": [-10, -10, -9, 7]}, "seebeck_coefficient_by_axis_microvolt_per_K": {"a": {"300 K": [-7, -7, -7, 1], "600 K": [-13, -13, -12, 0], "900 K": [-17, -17, -16, -1]}, "c": {"300 K": [null, null, null, -22], "600 K": [null, null, null, -45], "900 K": [-56, -56, -58, -61]}}, "conductivity_over_relaxation_time_1e18_per_ohm_m_s": {"300 K": [110, 110, 110, 94], "600 K": [110, 110, 110, 96], "900 K": [110, 110, 110, 99]}, "conductivity_over_relaxation_time_by_axis_1e18_per_ohm_m_s": {"a": {"300 K": [130, 130, 130, 120], "600 K": [130, 130, 130, 120], "900 K": [140, 140, 140, 130]}, "c": {"300 K": [69, 69, 65, 39], "600 K": [70, 69, 66, 40], "900 K": [70, 70, 67, 42]}}, "undoped_seebeck_coefficient_microvolt_per_K": {"300 K": -11, "600 K": -19, "900 K": -25}, "undoped_seebeck_coefficient_with_scattering_by_density_of_states_microvolt_per_K": {"300 K": -9, "600 K": -11, "900 K": -10}, "undoped_seebeck_coefficient_by_axis_microvolt_per_K": {"a": {"300 K": -7, "600 K": -13, "900 K": -17}, "c": {"300 K": null, "600 K": null, "900 K": -56}}, "undoped_conductivity_over_relaxation_time_1e18_per_ohm_m_s": {"300 K": 110, "600 K": 110, "900 K": 110}, "undoped_conductivity_over_relaxation_time_by_axis_1e18_per_ohm_m_s": {"a": {"300 K": 130, "600 K": 130, "900 K": 140}, "c": {"300 K": 69, "600 K": 70, "900 K": 70}}, "undoped_carriers_of_each_sign_per_cm3": {"300 K": 7.4e+20, "600 K": 7.7e+20, "900 K": 8e+20}, "fermi_level_below_the_valence_band_top_eV": {"300 K": [0.82, 0.82, 0.83, 0.99], "600 K": [0.82, 0.82, 0.83, 1.0], "900 K": [0.82, 0.82, 0.84, 1.0]}, "conductivity_mass_in_electron_masses": {"300 K": [0.44, 0.44, 0.46, 0.53], "600 K": [0.45, 0.45, 0.46, 0.53], "900 K": [0.45, 0.45, 0.46, 0.54]}, "seebeck_mass_in_electron_masses": {"300 K": [null, null, null, 0.63], "600 K": [0.35, 0.35, 0.37, 0.56], "900 K": [0.38, 0.38, 0.39, 0.51]}, "overlap_of_these_bands_eV": 1.2}, "structure": {"cell": {"a": 4.454, "c": 16.166}, "sites": [["Y", "2a", 0, 0, 0], ["Y", "2b", 0, 0, 0.25], ["Zn", "4f", "1/3", "2/3", 0.1611], ["Sn", "4f", "1/3", "2/3", 0.6145]], "relaxed_in": "r²SCAN", "starting_structure": "a calculated one from the Materials Project"}, "ground_state": {"method": "r²SCAN", "program": "dft", "energy_above_hull_meV_per_atom": 0, "magnetic_order": "none"}, "notes_on_the_results": {"notes": ["The bands are r²SCAN's, corrected by a fit to HSE06's own levels at 46 k-points. Near the edges the fit misses a point that is left out of it by about 16 meV, on average.", "The bands have an overlap of 1.20 eV, against an overlap of 1.01 eV in r²SCAN with spin–orbit coupling. A narrow gap or an overlap can change much with the method, and these results with it. HSE06 was made self-consistent on a thin k-mesh, which can widen a narrow gap by about 0.05 eV.", "The sums count the calculated bands' states within 1.2 eV of the band edges, with BoltzTraP2's limit on the Fermi function's argument (fd._FD_XMAX) set to 60. For the second set, our script finds the mean squared velocity at each energy in bins of 0.005 meV, on up to eight randomly shifted k-meshes.", "BoltzTraP2 interpolated the bands from 2,036 k-points that symmetry leaves distinct, and misses further points in and around the overlap by about 4 meV. The crystal's lattice planes lie up to 16.2 Å apart, so each k-point near a band edge was put on a line of 12 across the zone, at right angles to those planes. As a check, the sums were repeated with lines of half as many, and with a Fourier series that is smoother from one line to the next, and on a coarser mesh of the interpolated bands, each time with other random shifts. That changes the given tables of Seebeck coefficients and conductivities by 5% or less, with a coefficient's size taken as at least 86 μV/K and at most 500. Any that it changes by over 5%, or doesn't give, is null, as is an axis's coefficient wherever its conductivity is. So is any mass or power factor that rests on one, or itself changes by over 10%, or whose best doping isn't settled.", "If the real crystal has a gap, even HSE06 may leave it too narrow or closed, since the structure was relaxed without one, which can move the bonds that set it.", "The undoped crystal's own electrons and holes change the coefficient by 10 μV/K or more up to 10²¹ per cm³ at 300 K, up to 10²¹ at 600 K and up to 10²¹ at 900 K, and the second set's often at heavier doping and lower temperature too. Those values, of which some even have their sign reversed, hang on the overlap, and on giving electrons and holes the same relaxation time.", "The undoped values hang on the overlap, and the coefficient above all on the assumption that electrons and holes have the same relaxation time.", "No doping that was calculated gives the coefficient the carriers' own sign, so they have no power factor."]}, "run_times": {"this_property": ["r²SCAN+SOC single point with band energies, 27 runs (12 atoms, 243 k-points): from 16 s (bands at 4 k-points) to 1.9 min (bands at 94 k-points) on 16 vCPUs, summing to 27 min.", "Gaussian-process model of a hybrid's correction to the bands, 4 runs: 2 s each on 4 vCPUs (AMD EPYC), summing to 8 s.", "HSE06+SOC single point with band energies, 3 runs (12 atoms, 16 k-points, light settings): from 11 min (bands at 12 k-points) to 19 min (bands at 18 k-points) on 16 vCPUs (AMD EPYC), summing to 42 min.", "BoltzTraP2, band interpolation and Boltzmann transport, 4 runs (12 atoms, 21 bands): from 2.2 min to 3.9 min (both of those: 2,036 irreducible k-points) on 4 vCPUs (AMD EPYC), summing to 12 min.", "Together these used 19 vCPU-hours."]}}